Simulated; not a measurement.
{"formula": "Cu2TiF8", "space_group": "C2/m", "property": "lattice thermal conductivity", "of": {"temperature_K": 300}, "method": {"name": "harmonic phonons by finite displacements in r²SCAN+rVV10", "program": "Our DFT code for the forces and phonopy 4.13 for the interpolation, with our own scripts for the force constants and sums", "known_error": "In our tests of r²SCAN, 11 of 136 crystals with a measured structure had an imaginary mode, and in 7 crystals whose lowest mode was at 20i to 73i cm⁻¹, VASP's lay within 9 cm⁻¹ of it."}, "notes": ["Wavevectors q are in the reciprocal axes of the conventional cell.", "The remaining notes are on the crystal's structure and ground state.", "Without a U, the gap in r²SCAN+rVV10 of a compound with moments on an open d shell can be several times too narrow.", "r²SCAN+rVV10 can choose the wrong magnetic order, or give one to a crystal that really has none."], "caution": "Some of these results are doubtful; see the notes after them.", "structure": {"cell": {"a": 7.922, "b": 7.085, "c": 4.765, "beta": 102.99}, "sites": [["Cu", "4i", 0.3236, 0, 0.5292], ["Ti", "2a", 0, 0, 0], ["F", "4i", 0.171, 0, 0.784], ["F", "4i", 0.4438, 0, 0.2396], ["F", "8j", 0.1289, 0.1764, 0.2533]], "relaxed_in": "r²SCAN+rVV10", "starting_structure": "a calculated one from the Alexandria database"}, "values": {"conductivity_W_per_m_K": null}, "ground_state": {"method": "r²SCAN+rVV10", "program": "our DFT code", "energy_above_hull_meV_per_atom": 85, "magnetic_order": "antiferromagnetic"}, "notes_on_the_results": {"notes": ["No conductivity was calculated, since the Boltzmann equation needs every phonon to be real.", "There are imaginary modes at 6 of the 6 wavevectors that were calculated. The lowest calculated mode is 111i cm⁻¹ at the zone-boundary point q = (1, 0, 0). It has 56% of its kinetic energy on Cu and 44% on F, and moves the atoms mostly along b. F moves furthest. So the crystal would distort at 0 K, unless zero-point motion prevents it. Heat can make such a structure stable, which harmonic phonons can't show."]}, "run_times": {"this_property": ["Our DFT code, r²SCAN+rVV10 single point, 92 runs (spin-polarised): from 12 s (22 atoms, 120 k-points) to 3.5 min (44 atoms, 60 k-points) on 16 vCPUs, summing to 2.2 h.", "Our DFT code, PBEsol+U single point, 4 runs (22 atoms, spin-polarised): from 17 s (24 k-points, light settings) to 28 s (48 k-points) on 4 vCPUs (Intel Xeon), summing to 86 s.", "Our DFT code, PBEsol+U search for the lowest filling of the orbitals, 2 runs (22 atoms, 12 k-points, spin-polarised, light settings): 12 to 57 s each on 4 vCPUs (Intel Xeon).", "Our DFT code, PBEsol+U relaxation, 3 runs (22 atoms, spin-polarised): from 6 s (30 k-points, 2 steps) to 27 s (48 k-points, 9 steps) on 16 vCPUs, summing to 59 s.", "Our DFT code, PBEsol+U single point with band energies, 3 runs (22 atoms, 147 k-points, spin-polarised): from 10 s (bands at 15 k-points) to 34 s (bands at 78 k-points) on 16 vCPUs, summing to 67 s.", "Our DFT code, PBEsol+U DFPT permittivity and Born charges with their ground state (22 atoms, 30 k-points, further k-points of its own for the field's response, spin-polarised): 2.4 min on 16 vCPUs (Intel Xeon).", "phonopy, phonon spectrum and thermal properties from given force constants (11 atoms): 4 s on 4 vCPUs (AMD EPYC).", "phonopy, phonon density of states from given force constants (11 atoms): 2 s on 4 vCPUs (AMD EPYC).", "Together these used 37 vCPU-hours."]}}